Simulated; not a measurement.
{"formula": "Cr2GaC", "space_group": "P6_3/mmc", "property": "relaxed structure and ground state", "method": {"name": "PBE", "program": "dft", "in_general": "The crystal is relaxed with density functional theory in a plane-wave PAW code, using PBE, a GGA functional, with spin. DFT starts from a learned potential's guess (PET-MAD or PET-OMat) where that lies near the starting structure, and from the starting structure too where the guess goes far. A few collinear magnetic orders are tried wherever a moment survives, and the relaxation keeps the starting symmetry unless such an order lowers it. All this is at 0 K, for perfectly ordered crystals, without zero-point energy, spin–orbit coupling, a Hubbard U or long-range dispersion forces."}, "values": {"volume_Å3_per_atom": 11.22, "density_g_per_cm3": 6.87, "formation_energy_eV_per_atom": -0.142, "band_gap_eV": 0.0, "magnetic_order": "antiferromagnetic", "net_spin_moment_μB_per_formula_unit": 0.0, "largest_atomic_spin_moment_μB": 0.64}, "structure": {"cell": {"a": 2.877, "c": 12.523}, "sites": [["Cr", "4f", "1/3", "2/3", 0.5844], ["Ga", "2c", "1/3", "2/3", 0.25], ["C", "2a", 0, 0, 0]], "relaxed_in": "PBE", "starting_structure": "a calculated one from the Materials Project", "before_relaxation": {"space_group": "P6_3/mmc", "cell": {"a": 2.843, "c": 12.421}, "sites": [["Cr", "4f", "1/3", "2/3", 0.5855], ["Ga", "2c", "1/3", "2/3", 0.25], ["C", "2a", 0, 0, 0]]}}, "notes_on_the_results": {"notes": ["Relaxed Cr₂GaC: space group P6_3/mmc, 8 atoms in the primitive cell, 11.22 Å³ per atom, 6.87 g/cm³", "Neighbours: Cr has 3 C at 1.97 Å, 3 Ga at 2.66 Å and 9 Cr (3 at 2.69 and 6 at 2.88 Å). Ga has 6 Cr at 2.66 Å and 6 Ga at 2.88 Å [anticuboctahedron]. C has 6 Cr at 1.97 Å [CCr₆ octahedron, angles 86 to 94°].", "Formation energy: −0.142 eV per atom, from antiferromagnetic bcc Cr (space group Im-3m), α-Ga (space group Cmce) and graphite (space group P6_3/mmc).", "Magnetism: antiferromagnetic, with no net moment. Spins are opposed in 2/3 of the Cr–Cr pairs at 2.69 Å and in 2/3 at 2.88 Å. The spins form alternating (110) layers, 1.4 Å apart. The moments within atomic spheres, whose radii are about 0.4 of each atom's shortest bond and so grow with it, are Cr ±0.64 μB. DFT often gives a metal weak moments that the real one lacks, so these may not be real.", "This is the lowest state found from 16 collinear starts. On the structure relaxed from parallel spins, rougher runs with fewer k-points give the states these energies in meV per Cr, by the share of Cr–Cr pairs that are opposed: this order (2/3 at 2.68 Å), −8.4; 1/3 at 2.68 Å (0.3 μB on Cr), −1.4; no moments, 0. With each relaxed and with the full k-points, this state lies 9.4 meV per Cr below the state without moments.", "Band gap (PBE): none, so it is a metal. The density of states at the Fermi level, averaged over about 0.1 eV, is 0.75 per eV per atom."]}, "run_times": {"this_calculation": ["PBE single point, 17 runs: from 6 s (8 atoms, 432 k-points, light settings) to 23 s (16 atoms, 216 k-points, spin-polarised, light settings) on 4 vCPUs, summing to 3.2 min.", "PBE single point, 2 runs (16 atoms, spin-polarised): 12 s (504 k-points) and 23 s (600 k-points) on 16 vCPUs (AMD EPYC).", "PBE relaxation, 4 runs (8 atoms): from 9 s (507 k-points, 5 steps) to 18 s (441 k-points, spin-polarised, 7 steps) on 4 vCPUs, summing to 52 s.", "PBE relaxation, 3 runs (16 atoms, spin-polarised): from 16 s (180 k-points, 6 steps) to 17 s (180 k-points, 7 steps) on 16 vCPUs, summing to 50 s.", "PBE single point, 2 runs (8 atoms, 432 k-points, spin-polarised, light settings): 12 to 34 s each on 4 vCPUs (AMD EPYC).", "PBE single point (8 atoms, 432 k-points, spin-polarised, light settings): 35 s on 16 vCPUs (Intel Xeon).", "PBE single point with band energies (16 atoms, 504 k-points, bands at 214 k-points, spin-polarised): 20 s on 16 vCPUs (AMD EPYC).", "Together these used 57 vCPU-minutes."]}}